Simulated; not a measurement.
{"formula": "NiPtGeO6", "space_group": "P-31c", "property": "band gap", "method": {"name": "HSE06, without phonons or spin–orbit coupling", "program": "dft", "known_error": "In our tests HSE06 and r²SCAN disagreed on which magnets are half-metals, as on Co₂MnSi and Co₂FeSi, and we have no test of one spin's gap against measurement."}, "notes": ["HSE06 exaggerates a metal's splitting of the spins, and can make a half-metal of one that really has no such gap, or no moments.", "The calculation keeps the crystal's symmetry, so it could miss a gap that needs orbitals or charges to order, or atoms to pair.", "Spin–orbit coupling, which is left out, can open a gap in a partly filled 4d or 5d shell.", "The remaining notes are on the crystal's structure and ground state.", "The magnetic orders were compared without spin–orbit coupling, which is strong on Pt, and can change which is lowest.", "r²SCAN+U can choose the wrong magnetic order, or give one to a crystal that really has none."], "caution": "The crystal's structure or ground state is in some doubt; see the notes after the results.", "values": {"band_gap_eV": 0.0, "gap_of_one_spin_eV": 4.49, "sizes_of_the_largest_moments_within_atomic_spheres_μB": {"Ni": 1.8, "Pt": 0.3, "O": 0.29}}, "structure": {"cell": {"a": 5.021, "c": 8.45}, "sites": [["Ni", "2b", 0, 0, 0], ["Pt", "2c", "1/3", "2/3", 0.25], ["Ge", "2d", "2/3", "1/3", 0.25], ["O", "12i", 0.0121, 0.353, 0.6309]], "relaxed_in": "r²SCAN+U (U = 2.4 eV on Ni)", "starting_structure": "a calculated one from the Alexandria database"}, "ground_state": {"method": "r²SCAN+U", "program": "dft", "energy_above_hull_meV_per_atom": 113, "band_gap_eV": 0.0, "band_gap_with_spin_orbit_eV": 0.0, "magnetic_order": "ferromagnetic"}, "notes_on_the_results": {"notes": ["It is a half-metal in HSE06: the majority spin has a gap of 4.49 eV, with the Fermi level about 0.9 eV above the gap's lower edge.", "In r²SCAN+U it is a half-metal too.", "The remaining notes are on the crystal's structure and ground state.", "The Ni ions lie on a symmetry axis and, by a rough count from the net moment, may have their d level partly filled. Uniform strains that split it led to no clearly lower state, but no run started from a Jahn–Teller distortion that alternates from ion to ion. So r²SCAN+U could have missed a gap that needs such a distortion, or an order of the orbitals or charges.", "The crystal comes out as a metal with its U, which suits insulators: a U favours moments, and an order of charges or orbitals that would open a gap can be missed."]}, "run_times": {"this_property": ["HSE06 single point with band energies, 2 runs (18 atoms, 81 k-points, bands at 9 k-points, spin-polarised): 6.1 to 8.0 min each on 16 vCPUs (AMD EPYC).", "PBEsol+U single point, 6 runs (18 atoms, 18 k-points, spin-polarised): 11 to 23 s each on 4 vCPUs (AMD EPYC), summing to 94 s.", "PBEsol+U search for the lowest filling of the orbitals (18 atoms, 18 k-points, spin-polarised, light settings): 32 s on 4 vCPUs (AMD EPYC).", "Together these used 3.9 vCPU-hours."]}}